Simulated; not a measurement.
{"formula": "BaFe3(PO4)3", "space_group": "Imma", "property": "Bader charges", "method": {"name": "r²SCAN+U (U = 2.5 eV on Fe), with Bader's analysis of the density", "program": "our DFT code", "known_error": "In our tests on over 100 crystals, our DFT code's and VASP's mean charges of an element differed by 0.01 e in the median, and by about 0.3 e at most, in perchlorates, where our DFT code's match a calculation with all the electrons."}, "notes": ["Sites are numbered by element in the order of the structure's list, and are given only where an element's atoms differ by 0.05 e or more.", "A Bader charge is not an oxidation state: in a salt it's usually smaller, and in an alloy it also counts how the atoms share the space.", "Our own script averages the atoms' charges, and gives any maximum of the density on a bond between two like atoms of a non-metal or metalloid to those atoms.", "The remaining notes are on the crystal's structure and ground state.", "In our tests on oxides, the gap in r²SCAN with a U missed measured ones by 0.5 eV on average, and was about as often too wide as too narrow.", "r²SCAN+U can choose the wrong magnetic order, or give one to a crystal that really has none."], "caution": "The crystal's structure or ground state is in some doubt; see the notes after the results.", "values": {"mean_charges_e": {"Ba": 1.69, "Fe": 1.71, "P": 3.87, "O": -1.54}, "charges_of_unlike_sites_e": {"Fe1": 2.04, "Fe2": 1.55, "O1": -1.54, "O2": -1.55, "O3": -1.5, "O4": -1.56}, "mean_basin_volumes_Å3": {"Ba": 24.5, "Fe": 9.0, "P": 2.8, "O": 14.5}}, "structure": {"cell": {"a": 10.582, "b": 13.516, "c": 6.641}, "sites": [["Ba", "4e", 0, 0.25, 0.3913], ["Fe", "4a", 0, 0, 0], ["Fe", "8g", 0.25, 0.6319, 0.25], ["P", "4e", 0, 0.25, 0.8964], ["P", "8g", 0.25, 0.0716, 0.25], ["O", "8h", 0, 0.1563, 0.0269], ["O", "8i", 0.1174, 0.25, 0.7578], ["O", "16j", 0.1378, 0.0014, 0.7942], ["O", "16j", 0.2164, 0.1339, 0.4336]], "relaxed_in": "r²SCAN+U (U = 2.5 eV on Fe)", "starting_structure": "a calculated one from the Materials Project"}, "ground_state": {"method": "r²SCAN+U", "program": "our DFT code", "energy_above_hull_meV_per_atom": 0, "magnetic_order": "ferrimagnetic", "kind_of_order_is_decided_in_this_method": false}, "notes_on_the_results": {"notes": ["The remaining notes are on the crystal's structure and ground state.", "The magnetic order is undecided, since the lowest states are too close to rank with confidence.", "The gap depends on the order: in r²SCAN+U and on the same k-points, another state, with opposed spins and no net moment, has a gap that is 0.17 eV wider."]}, "run_times": {"this_property": ["Our DFT code, r²SCAN+U single point with Bader charges (38 atoms, 96 k-points, spin-polarised): 69 s on 16 vCPUs (AMD EPYC)."]}}